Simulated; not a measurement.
{"step": "cyclo[CH(SiCl3)CHCHCHCH]* → (Cp)* + SiCl3*", "abbreviations": {"Cp": "cyclopentadienyl, C5H5"}, "face": "ZrSi₂(021)", "about": "Part of a network of reactions for the thermal atomic layer deposition of ZrSi2 on itself. The slab was cut from the crystal at rev-vdW-DF2's lattice (a = 3.698, b = 14.789, c = 3.674 Å), and is 8.9 Å thick, with its lowest 56% of atoms held and Si outermost. In rev-vdW-DF2 it had the lowest surface energy, by only 2.8%, of 36 endings of 9 low-index faces that aren't polar, each in its smallest cell, at chemical potentials midway between those of the film's equilibria with its two neighbouring solids. In rev-vdW-DF2's tests of this slab with Cl, CO and an adatom, a finer k-mesh than the energies' moved an energy of adsorption by up to 0.02 eV (1.3%), a wider cell (where the site was the same) by 0.03 eV (2.3%), and more held layers by 0.10 eV (7.1%), where the percentages are of those energies' mean size. By rev-vdW-DF2's static energies this ending would take up more Si even at the film's Si-poor limit, so a lone fragment here binds to a face that would probably be partly covered.", "method": "Plane-wave PAW DFT in our DFT code. rev-vdW-DF2 made the structures and vibrations, from starts that learned potentials proposed, and r²SCAN+rVV10, optB88-vdW and RPBE are single points on those structures. optB88-vdW is close kin to rev-vdW-DF2, so their agreement shows little, and RPBE has no dispersion, so it binds large fragments too weakly. A star marks what is adsorbed. Each fragment is alone in its cell on a clean face, where a film that grows is crowded and rough. Energies are electronic, with no zero-point energy unless they say so. The slab is Zr18Si36, with its lowest 30 atoms held, in a cell of 0.92 nm² by 27.5 Å, with a dipole correction. Its k-mesh is 2×2 shifted for structures and 3×3 for energies, which are extrapolated from a Gaussian smearing of 0.2 eV. Each energy had a search for lower electronic states. rev-vdW-DF2's also tested for a magnet, and the other methods have spin only where it found one. Wavenumbers are with the slab held still, so by the reduced mass the stretch of a bond to one of its atoms is too low, by up to about half where that atom is much the lighter. Reactants and products are each at their lowest found, and apart, from runs that aren't among those timed here. For a metal complex that any cycle doses, a whole silane, H2, O2, O3 and N2O, that is only among the forms in which it lands from the gas. Free molecules and solids were relaxed in rev-vdW-DF2 too, in cells and meshes of their own, and each method has one cutoff for them and the slab. Atoms count as bonded within 1.22 times the sum of their covalent radii plus 0.1 Å, and hollows of different stacking aren't told apart.", "search": "The learned potential PET-MAD began 18 scans and 40 guesses with the bonds half made, and refined the lowest, which it also tried at 24 other places. Another learned potential climbed from 32 copies of the lowest tops. DFT tried 2 of the lowest paths, and a lower one may exist. Moves between sites and conformers are taken to be faster than the step. One calculator jumped between all these structures, which is the likely cause of any warning on its trajectory's energy.", "known_errors": ["Against 15 barriers of small molecules on Ru, Rh, Ir and NiAl, derived from measurements (three are those of functionals that match molecular beams, one of them RPBE), the mean absolute error was 0.41 eV (46% of the mean size) in rev-vdW-DF2, 0.50 (55%) in r²SCAN+rVV10, 0.35 (39%) in optB88-vdW and 0.16 (18%) in RPBE. On average rev-vdW-DF2 put the 7 from the gas 0.56 eV (77%) too low, the 5 splittings on the surface 0.29 eV (31%) too low and the 3 recombinations 0.28 eV (22%) too high. In rev-vdW-DF2, 29 differences between them of over 0.2 eV (0.87 on average) were 58% off, and 86% had the right sign. So rev-vdW-DF2 missed our pass mark (0.2 eV and 25%, with differences under 50% off and 85% right in sign). RPBE met it. Trends between faces are barely tested. No measured case had a halogen, a precursor or a large ligand, or was on Mo or a silicide.", "A random 162 steps were searched again on PET-MAD alone, about three times as hard and from another seed. In rev-vdW-DF2 its top was over 0.1 eV lower (about 14% of a typical barrier) in 24, and that much higher in 11. Only 10 of the lower ones were converged saddles that lead to the products, and those were at most 0.5 eV lower.", "As a test of the program alone, VASP made r²SCAN+rVV10 single points on the same structures for 1099 steps of smaller fragments without spin. Its barriers differed from our DFT code's by a mean 0.004 eV (0.6% of their mean size), and by at most 0.03."], "outcome": "The top is a saddle that was converged on DFT's forces, with a negative curvature along its mode. DFT relaxations from its two sides gave the structures before and after it. Those could stop at 0.05 eV/Å, so either may be a shelf and no true minimum.", "top_above_the_reactants_eV": {"rev-vdW-DF2": 1.61, "r²SCAN+rVV10": 2.06, "optB88-vdW": 1.58, "RPBE": 1.81, "range": "0.48 eV, 27% of their mean size (0.48 eV without RPBE)"}, "top_above_the_free_molecule_eV": {"rev-vdW-DF2": 0.12, "r²SCAN+rVV10": 0.38, "optB88-vdW": 0.05, "RPBE": 1.82, "range": "1.77 eV, 299% of their mean size (0.33 eV without RPBE)", "signs": "agree"}, "reaction_energy_eV": {"rev-vdW-DF2": -0.45, "r²SCAN+rVV10": -0.39, "optB88-vdW": -0.44, "RPBE": -0.34, "range": "0.11 eV, 27% of their mean size (0.06 eV without RPBE)", "signs": "agree"}, "rates": {"about": "By transition-state theory, at kT/h over the highest in free energy of the top and the two sides, with no tunnelling, diffusion or count of equivalent paths. Where two fragments meet, a constant is per site, and is to be multiplied by both coverages. The adsorbate's atoms vibrate harmonically on a rigid slab, with imaginary modes and those under 50 cm⁻¹ raised to that, which understates the entropy of what is loosely bound.", "°C": [200, 300, 400], "forward": {"rev-vdW-DF2_zero_point_change_to_the_top_eV": -0.08, "rev-vdW-DF2_prefactor_over_the_top_at_300_°C_per_s": "8.7e+13", "log10_rate_constant_per_s": {"rev-vdW-DF2": [-2.5, 0.5, 2.6], "r²SCAN+rVV10": [-7.3, -3.5, -0.8], "optB88-vdW": [-2.1, 0.8, 2.8], "RPBE": [-4.6, -1.3, 1.1], "range": [5.2, 4.3, 3.6], "range_without_RPBE": [5.2, 4.3, 3.6]}}, "backward": {"rev-vdW-DF2_zero_point_change_to_the_top_eV": -0.05, "rev-vdW-DF2_prefactor_over_the_top_at_300_°C_per_s": "4.9e+12", "log10_rate_constant_per_s": {"rev-vdW-DF2": [-8.8, -5.0, -2.3], "r²SCAN+rVV10": [-13.0, -8.5, -5.3], "optB88-vdW": [-8.3, -4.6, -2.0], "RPBE": [-9.7, -5.8, -3.0], "range": [4.7, 3.9, 3.3], "range_without_RPBE": [4.7, 3.9, 3.3]}}, "from_the_gas": {"about": "Of an ideal gas that is trapped at every collision, and then either leaves or takes this step, on 15 sites a nm².", "collisions_per_site_and_s_at_10_Pa": [5700.0, 5200.0, 4800.0], "log10_chance_per_collision": {"rev-vdW-DF2": [-6.4, -6.0, -5.7], "r²SCAN+rVV10": [-9.2, -8.3, -7.7], "optB88-vdW": [-5.6, -5.4, -5.2], "RPBE": [-24.5, -21.0, -18.5], "range": [18.9, 15.6, 13.3], "range_without_RPBE": [3.6, 2.9, 2.5]}}}, "in_rev-vdW-DF2": {"apart": {"cyclo[CH(SiCl3)CHCHCHCH]*": "C to 1 Si (×2)", "(Cp)*": "C to 1 Si; C to 1 Zr", "SiCl3*": "Si to 1 Si; Cl to 1 Zr"}, "along_the_path": {"before": {"eV_against_the_top_on_the_structures_mesh": -0.89, "parting_Si2–C5_Å": 1.89, "bonded": "C to 1 Zr; C to 1 Si"}, "top": {"eV_against_the_top_on_the_structures_mesh": 0.0, "parting_Si2–C5_Å": 2.49, "bonded": "Cl to 1 Zr; C to 1 Zr; C to 1 Si"}, "after": {"eV_against_the_top_on_the_structures_mesh": -0.47, "parting_Si2–C5_Å": 4.08, "bonded": "Cl to 1 Zr; Cl to 1 Si; C to 1 Zr; C to 1 Si"}}, "at_the_top": {"bonds_to_the_slab_Å": {"Cl1–Zr(s)": [2.78], "C7–Zr(s)": [2.76], "C13–Si(s)": [1.99]}, "own_bonds_Å": {"Cl1–Si2": 2.3, "Si2–Cl3": 2.15, "Si2–Cl4": 2.11, "C5–C7": 1.42, "C7–C9": 1.44, "C9–C11": 1.37, "C5–C13": 1.49, "C11–C13": 1.47}, "bader_charge_e": -1.15, "bader_charges_e": {"Cl1": -0.71, "Si2": 1.71, "Cl3": -0.73, "Cl4": -0.71, "C5": -0.17, "C7": -0.17, "C9": -0.03, "C11": -0.06, "C13": -0.53}, "work_function_eV": {"clean": 4.95, "with_it": 5.34}, "d_band_centre_of_the_bonded_atoms_when_clean_eV": 1.31, "largest_move_of_a_slab_atom_Å": 0.22, "wavenumbers_cm-1": "147i 29 48 56 64 84 90 98 125 148 159 174 180 209 276 309 411 464 521 610 726 733 792 814 896 903 912 973 990 1031 1036 1084 1211 1252 1325 1361 1470 2980 3018 3110 3121 3132", "structure_Å": "Cl1 0.00 0.00 1.86; Si2 0.21 -1.86 3.20; Cl3 2.26 -2.34 2.76; Cl4 0.32 -0.86 5.05; C5 -0.93 -3.25 1.48; H6 -0.60 -2.37 0.92; C7 -2.28 -3.59 1.75; H8 -3.06 -2.86 1.96; C9 -2.32 -4.97 2.16; H10 -3.21 -5.48 2.51; C11 -1.07 -5.53 2.02; H12 -0.79 -6.55 2.27; C13 -0.16 -4.53 1.44; H14 0.89 -4.53 1.76; Zr(s) -0.37 -0.13 -0.90; Zr(s) -2.48 -3.20 -0.98; Si(s) -0.12 -4.78 -0.53"}}, "notes": ["cyclo[CH(SiCl3)CHCHCHCH]* is taken as it lands from the gas, with no full bond from its Si to the slab. A form with one may be much lower, and may be the one in which it lands on another face."], "run_times": ["a search for a fragment's poses with the learned potential PET-MAD (68 atoms): 541 s on 16 vCPUs (AMD EPYC).", "a search for a step's saddles with the learned potential PET-MAD (68 atoms): 1,256 s on 16 vCPUs (AMD EPYC).", "rev-vdW-DF2 search for a saddle and its ends in our DFT code, with the learned potential PET-MAD choosing the steps (68 atoms): 732 s on 16 vCPUs (Intel Xeon).", "rev-vdW-DF2 relaxation of a slab in our DFT code (54 atoms): 18 s on 16 vCPUs (AMD EPYC).", "rev-vdW-DF2 single point on a slab in our DFT code, with a search for lower electronic states, 3 runs (54 to 68 atoms): 10 to 330 s each on 16 vCPUs (AMD EPYC, Intel Xeon).", "r²SCAN+rVV10 single point on a slab in our DFT code, with a search for lower electronic states, 2 runs (54 to 68 atoms): 65 to 227 s each on 16 vCPUs (AMD EPYC, Intel Xeon).", "optB88-vdW single point on a slab in our DFT code, with a search for lower electronic states, 2 runs (54 to 68 atoms): 35 to 75 s each on 16 vCPUs (AMD EPYC, Intel Xeon).", "RPBE single point on a slab in our DFT code, with a search for lower electronic states, 2 runs (54 to 68 atoms): 21 to 42 s each on 16 vCPUs (AMD EPYC, Intel Xeon).", "searches for saddles and their ends with a learned potential, and not DFT (68 atoms): 27 s on one shared H100.", "rev-vdW-DF2 force constants of an adsorbate by finite differences in our DFT code, 3 runs (68 atoms): 249 to 509 s each on 16 vCPUs (AMD EPYC, Intel Xeon)."]}